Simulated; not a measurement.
{"formula": "MnFeAl2", "space_group": "I4/mmm", "property": "relaxed structure and formation energy", "method": {"name": "r²SCAN", "program": "dft", "known_error": "On magnetic metals in our tests, it missed measured formation enthalpies by 0.08 eV per atom and volumes by 2% on average. Its competing phases and elements may have used one too. Put on one zero, their energies agreed within 0.13 meV per atom in nine of ten, but about one magnetic run in fifty ended in another state."}, "notes": ["A learned potential took the relaxation's first steps, and DFT finished it. No distortion of lower symmetry was looked for, except any that an order of spins or orbitals brings, so the crystal may be unstable against one.", "The hull is built from a list of measured and predicted phases of these elements, in the same method. Most of those were relaxed by a learned potential and then loosely by DFT, which in a few left the potential's cell as it was.", "In our tests the cohesive energies of 22 transition metals missed by 0.4 eV per atom on average, and a compound carries its elements' errors in proportion.", "The states at the Fermi level are averaged over about 0.1 eV.", "The formation energy is relative to antiferromagnetic δ-Mn (lower in r²SCAN than its usual form), ferromagnetic bcc Fe and fcc Al.", "r²SCAN puts the magnetic metals Cr, Fe and Co too low in energy beside many of their compounds, so one that has been made can seem unstable, most of all where that element is among its competing phases. In our tests, the formation energies of CoSb, Co₂P, Zr₂Co, HfCo₂, FeGe, FeSi and Cr₃Si lay about 0.1 to 0.2 eV per atom above measured ones, but those of Pt's alloys with Cr or Fe (CrPt₃, FePt, FePt₃ and Fe₃Pt) lay about as far below.", "r²SCAN can give a metal moments that are too large, or that the real one lacks, and can choose the wrong order."], "caution": "Some of these results are doubtful; see the notes after them.", "structure": {"cell": {"a": 3.808, "c": 7.378}, "sites": [["Mn", "2a", 0, 0, 0], ["Fe", "2b", 0, 0, 0.5], ["Al", "4d", 0, 0.5, 0.25]], "relaxed_in": "r²SCAN", "before_relaxation": {"source": "a calculated one from the Alexandria database", "space_group": "Fm-3m", "cell": {"a": 5.829}, "sites": [["Mn", "4a", 0, 0, 0], ["Fe", "4b", 0.5, 0.5, 0.5], ["Al", "8c", 0.25, 0.25, 0.25]]}}, "values": {"formation_energy_eV_per_atom": -0.291, "energy_above_hull_meV_per_atom": 0, "cohesive_energy_eV_per_atom": 4.06, "band_gap_eV": 0.0, "states_at_fermi_level_per_eV_per_atom": 0.47, "unenhanced_sommerfeld_coefficient_mJ_per_K2_per_mol_of_atoms": 1.11, "density_g_per_cm3": 5.11, "volume_Å3_per_atom": 13.37, "magnetic_order": "antiferromagnetic", "kind_of_order_is_decided_in_this_method": true, "net_moment_μB_per_formula_unit": 0.0, "dimensions_of_bonding": 3, "is_polar": false, "nearest_neighbours_Å": {"Fe–Al": 2.65, "Mn–Al": 2.65}, "neighbours": {"Mn": "8 Al at 2.65 Å and 4 Fe at 2.69 Å [cuboctahedron]", "Fe": "8 Al at 2.65 Å and 4 Mn at 2.69 Å [cuboctahedron]", "Al": "4 Mn at 2.65 Å, 4 Fe at 2.65 Å and 4 Al at 2.69 Å [cuboctahedron]"}, "shortest_distances_of_other_pairs_Å": {"Mn–Mn": 3.81, "Fe–Fe": 3.81}, "lowest_mixture_of_other_formulas": [{"formula": "MnAl", "space_group": "P4/mmm", "share_of_atoms": 0.5, "formation_energy_eV_per_atom": -0.324, "structure_is_from": "the Materials Project"}, {"formula": "Fe3Al4", "space_group": "C2/m", "share_of_atoms": 0.35, "formation_energy_eV_per_atom": -0.251, "structure_is_by_analogy": true}, {"formula": "Fe2Al", "space_group": "P-3m1", "share_of_atoms": 0.15, "formation_energy_eV_per_atom": -0.227, "structure_is_from": "Alexandria"}], "energy_above_that_mixture_meV_per_atom": -7}, "measured": ["Measured on MnAl2Fe (alloy, Pm-3m): saturation moment per atom 0.44 μB (2 K, SQUID).", "Measured on MnAl2Fe (alloy, Pm-3m): saturation moment per atom 0.4725 μB (5 K, vibrating sample magnetometry)."], "notes_on_the_results": {"notes": ["The crystal's relaxation began in space group Fm-3m with 4 atoms in the primitive cell, and didn't keep that symmetry.", "Another structure of this formula, one built by analogy with a form of MnNiAl₂, in space group Pmmm, lies 30 meV per atom above the crystal.", "The relaxed crystal is itself among the listed phases, one from our own calculations.", "Against the structure on which the magnetic orders were first compared, the lowest one's relaxation strains the crystal by up to 18.7%."]}, "run_times": {"relaxation_and_ground_state": ["The learned potential PET-OMat, first guess at the structure, which DFT may not use (4 atoms): 10 s on 4 vCPUs (AMD EPYC).", "r²SCAN single point, 24 runs (spin-polarised): from 5 s (4 atoms, 9×9×9 k-mesh, light settings) to 24 s (8 atoms, 810 k-points) on 4 vCPUs, summing to 4.2 min.", "r²SCAN single point, 2 runs (16 atoms, 256 k-points, spin-polarised, light settings): 8 to 9 s each on 16 vCPUs (AMD EPYC).", "r²SCAN relaxation, with its SCF unconverged (4 atoms, 9×9×9 k-mesh, spin-polarised): 26 s on 4 vCPUs (AMD EPYC).", "r²SCAN relaxation (4 atoms, 9×9×9 k-mesh, spin-polarised, 5 steps): 25 s on 16 vCPUs (AMD EPYC).", "r²SCAN single point (16 atoms, 256 k-points, spin-polarised, light settings): 31 s on 4 vCPUs (AMD EPYC).", "r²SCAN relaxation, 11 runs (spin-polarised): from 7 s (8 atoms, 384 k-points, 4 steps) to 18 s (8 atoms, 392 k-points, 14 steps) on 16 vCPUs (AMD EPYC), summing to 1.9 min.", "r²SCAN relaxation, 2 runs (4 atoms, 9×9×9 k-mesh, spin-polarised): 10 s (6 steps) and 11 s (5 steps) on 4 vCPUs (AMD EPYC).", "r²SCAN single point with band energies (8 atoms, 810 k-points, bands at 205 k-points, spin-polarised): 12 s on 16 vCPUs (AMD EPYC).", "Together these used 68 vCPU-minutes."]}}